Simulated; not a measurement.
{"material": "amorphous Fe₇₀B₂₅Ni₅", "nominal_atomic_percent": {"B": 25.0, "Fe": 70.0, "Ni": 5.0}, "how_its_cells_were_made": "The learned potential PET-OMat-S 1.0 cooled 4 melts of about 100 atoms (starting temperature 2400 to 2500 K) at 66 to 69 K/ps, with its pressure corrected to DFT's, to 45% of their starting temperature, and then to 300 K in a few ps. VASP, in r²SCAN at one k-point, with collinear spin from a ferromagnetic start, then relaxed each glass's atoms and volume at 0 K. So fast a quench leaves more disorder than a real glass has, and the composition may really crystallise or unmix.", "cell": "Number 2 of 4. One cell's values scatter about the glass's.", "atoms_in_the_cell": {"B": 26, "Fe": 72, "Ni": 5}, "structure": {"method": "A learned potential's quench, relaxed in r²SCAN by VASP.", "cubic_cell_side_angstrom": 10.141, "positions_angstrom": {"B": [[5.38, 7.86, 5.45], [4.83, 8.54, 9.71], [4.93, 0.89, 8.23], [2.42, 6.5, 4.26], [8.99, 3.71, 9.75], [0.3, 1.69, 3.45], [4.44, 0.14, 2.15], [8.9, 9.47, 4.45], [7.95, 7.06, 5.82], [0.17, 3.59, 8.55], [6.43, 8.7, 0.48], [5.29, 5.94, 2.67], [2.48, 3.23, 6.33], [2.95, 2.68, 3.32], [6.31, 0.71, 4.55], [5.22, 3.28, 1.0], [2.77, 0.07, 4.91], [9.77, 7.29, 8.38], [7.76, 3.41, 3.44], [6.72, 8.25, 6.58], [9.14, 6.79, 1.48], [6.7, 3.89, 6.4], [1.93, 6.11, 0.74], [9.61, 9.6, 0.27], [1.94, 0.97, 0.84], [2.46, 7.68, 1.34]], "Fe": [[9.58, 3.25, 4.36], [2.5, 5.87, 6.52], [0.88, 6.86, 2.58], [1.26, 3.6, 2.55], [7.06, 7.08, 1.91], [9.31, 1.67, 9.34], [8.29, 4.93, 5.49], [1.11, 9.23, 1.61], [0.69, 5.34, 4.44], [5.2, 5.33, 0.6], [8.54, 2.89, 7.28], [4.87, 2.94, 9.05], [1.46, 9.92, 6.57], [3.3, 8.29, 5.77], [6.74, 4.49, 8.41], [4.44, 4.03, 6.52], [1.76, 1.98, 4.91], [8.33, 7.97, 10.06], [2.5, 3.63, 8.26], [5.76, 2.07, 6.62], [3.51, 9.42, 8.29], [8.91, 8.9, 2.24], [10.0, 6.38, 6.53], [0.96, 1.84, 7.62], [6.13, 5.92, 6.51], [6.72, 6.47, 4.13], [7.62, 0.31, 6.31], [8.91, 3.03, 1.69], [0.16, 5.09, 0.74], [3.0, 4.29, 0.44], [1.18, 10.11, 9.28], [2.46, 0.72, 2.9], [4.31, 4.01, 2.68], [0.55, 7.61, 0.05], [6.68, 4.43, 2.17], [9.09, 7.27, 4.08], [7.78, 0.45, 0.64], [9.32, 8.68, 6.27], [4.4, 6.22, 4.61], [3.39, 1.41, 6.79], [0.02, 1.07, 1.54], [3.21, 6.03, 2.38], [0.54, 4.04, 6.5], [5.32, 0.48, 0.18], [4.44, 1.89, 4.51], [0.61, 9.83, 3.98], [2.8, 8.41, 3.3], [1.1, 2.79, 0.13], [4.77, 7.94, 1.7], [8.33, 0.99, 3.39], [6.44, 9.23, 8.52], [1.39, 5.62, 8.82], [7.05, 8.79, 4.53], [3.04, 1.47, 9.25], [6.45, 9.69, 2.39], [8.92, 5.18, 2.86], [7.44, 2.41, 5.1], [7.05, 2.92, 0.18], [5.84, 4.14, 4.48], [5.31, 9.82, 6.39], [3.68, 2.03, 1.42], [2.85, 4.29, 4.61], [4.67, 9.6, 4.07], [3.23, 9.51, 0.67], [6.17, 1.98, 2.56], [4.23, 5.34, 8.48], [1.12, 7.79, 5.12], [3.29, 7.14, 9.65], [4.71, 7.55, 7.53], [9.73, 1.18, 5.68], [6.13, 6.91, 9.43], [7.01, 1.37, 8.52]], "Ni": [[9.13, 5.2, 8.38], [7.89, 7.21, 7.8], [1.49, 7.91, 7.8], [9.02, 9.6, 8.4], [7.92, 5.37, 0.36]]}}, "density": {"method": "The volume that VASP's r²SCAN gave after the learned potential's quench.", "known_error": "Against 31 measured amorphous metals it was 3% high on average, and its root-mean-square error in a change was 9%.", "g_per_cm3": 7.32}}